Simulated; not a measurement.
{"formula": "RhAsS", "space_group": "Pca2_1", "property": "Bader charges", "method": {"name": "r²SCAN, with Bader's analysis of the density", "program": "our DFT code", "known_error": "In our tests on over 100 crystals, our DFT code's and VASP's mean charges of an element differed by 0.01 e in the median, and by about 0.3 e at most, in perchlorates, where our DFT code's match a calculation with all the electrons."}, "notes": ["A Bader charge is not an oxidation state: in a salt it's usually smaller, and in an alloy it also counts how the atoms share the space.", "Our own script averages the atoms' charges, and gives any maximum of the density on a bond between two like atoms of a non-metal or metalloid to those atoms.", "The remaining notes are on the crystal's structure and ground state.", "The gap in r²SCAN is typically 20 to 30% too narrow, by our tests."], "values": {"mean_charges_e": {"Rh": 0.2, "As": 0.33, "S": -0.53}, "mean_basin_volumes_Å3": {"Rh": 15.3, "As": 16.3, "S": 17.4}}, "structure": {"cell": {"a": 5.808, "b": 5.818, "c": 5.8}, "sites": [["Rh", "4a", 0.0001, 0.2469, 0], ["As", "4a", 0.1145, 0.6339, 0.1146], ["S", "4a", 0.1133, 0.1366, 0.3875]], "relaxed_in": "r²SCAN", "starting_structure": "a calculated one from the Open Quantum Materials Database"}, "ground_state": {"method": "r²SCAN", "program": "our DFT code", "energy_above_hull_meV_per_atom": 0, "magnetic_order": "none"}, "run_times": {"this_property": ["Our DFT code, r²SCAN single point with Bader charges (12 atoms, 200 k-points): 30 s on 4 vCPUs (AMD EPYC)."]}}